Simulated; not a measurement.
{"material": "amorphous Si₉₃Mg₇ oxynitride with 18% N", "family": "silicate, aluminate and oxynitride glasses", "design": {"Al": 0, "Mg": 7, "Sr": 0, "La": 0, "Y": 0, "Sc": 0, "Ta": 0, "Ti": 0, "nitrogen": 18}, "nominal_atomic_percent": {"Si": 33.57, "Mg": 2.53, "O": 52.4, "N": 11.5}, "method": "A learned potential (a NEP fitted to r²SCAN) cooled 16 melts of about 400 atoms from 4212 K at 7 K/ps in LAMMPS. Anions were kept from pairing in the melts, and any percentage of N in the name is of the anions. The densities and neighbours are the potential's, at 300 K, over the 16 that stayed amorphous. The mean coordination counts the anions around a cation, which lie within 2.7 Å of Mg and 2.1 Å of Si, or 0.1 Å more for nitrogen. The neighbours are counted in the same way. The rest are means over small cells, which the potential quenched faster. r²SCAN in the DFT code relaxed the atoms without spin, in a cell whose volume the potential had set, and HSE06 was run on the result. A gap lies between a cell's highest filled and lowest empty levels at Γ, so tail and defect states count. The formation energy is from the elements' crystals and O₂ and N₂ molecules, with no correction. The quench is many orders of magnitude faster than any real melt's, and the glass has no hydrogen or pores, so a deposited film may be denser or lighter. This composition may crystallise, unmix or lose nitrogen when it is really melted.", "check_against_measurements": {"summary": "This method's density was compared with 56 measurements on bulk silicate, aluminate and oxynitride glasses, of which 23 were new after the potential's last refit. It was 4% low on average and 11% low at worst, in the only glass with Ta, and a change between two glasses was off by 3.7% (root mean square). Only one glass had Ti, and every one with nitrogen also had Mg, Sr, Sc, Y or La. The number density is the same quantity over the known mean mass, so it has the same errors. No deposited film was compared, and nor was any gap, formation energy or coordination number.", "properties": {"density": {"bar": "met", "least_change_taken_as_resolved": "8%"}, "number density": {"bar": "met", "least_change_taken_as_resolved": "8%"}}}, "density_g_per_cm3": {"mean": 2.436, "standard_error": 0.009}, "atoms_per_nm3": {"mean": 73.221, "standard_error": 0.276}, "mean_coordination": {"mean": 4.032, "standard_error": 0.005}, "formation_energy_ev_per_atom": {"mean": -2.495, "standard_error": 0.016}, "r2scan_gap_ev": {"mean": 4.03, "standard_error": 0.136}, "hse06_gap_ev": {"mean": 4.988, "standard_error": 0.143}, "each_glass_density_g_per_cm3": [2.438, 2.456, 2.418, 2.407, 2.458, 2.456, 2.363, 2.452, 2.355, 2.497, 2.438, 2.458, 2.42, 2.448, 2.448, 2.468], "neighbours": {"Mg": {"O": {"number": 3.429, "distance_angstrom": 2.112}, "N": {"number": 1.0, "distance_angstrom": 2.144}}, "Si": {"O": {"number": 3.048, "distance_angstrom": 1.633}, "N": {"number": 0.955, "distance_angstrom": 1.73}}}, "small_cells": {"asked": 6, "relaxed": 6, "with_hse06": 6, "whose_relaxation_ended_early": 0, "with_crystalline_order": 0}, "run_times": ["a learned potential's quench at 7 K/ps in LAMMPS, 4 melts to a run, 4 runs (399 atoms): 4,934 to 5,841 s each on 4 vCPUs (AMD EPYC).", "a learned potential's quench of 6 small cells in LAMMPS (83 atoms): 356 s on 4 vCPUs (AMD EPYC).", "r²SCAN relaxation, 6 runs (78 to 83 atoms): 16 to 60 s each on 16 vCPUs (AMD EPYC).", "r²SCAN single point, 6 runs (78 to 83 atoms): 7 to 10 s each on 16 vCPUs (AMD EPYC).", "HSE06 single point, 6 runs (78 to 83 atoms): 14 to 23 s each on 16 vCPUs (AMD EPYC)."]}